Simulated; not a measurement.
{"formula": "C24H24Cl6Sb", "space_group": "P-1", "property": "electric field gradients and quadrupole couplings", "method": {"name": "r²SCAN+rVV10", "program": "dft", "known_error": "In our tests on 74 crystals, 83 quadrupole couplings of various elements lay typically 10% from the measured ones, and within 25% four times in five, though small ones can be far off."}, "notes": ["The gradients are for atoms at rest. Vzz is the tensor's principal value of largest size. A coupling is the size of eQVzz/h, for the isotope's tabulated quadrupole moment Q (Stone, IAEA, INDC(NDS)-0833, 2021). A site's number counts its element's sites in the structure's order.", "Spin–orbit coupling is left out, which can move the gradients at and beside Sb. In our tests it moved some heavy elements' by next to nothing, and Bi's in Bi₂Se₃ by over half.", "Our tests had no ²H. Where water or a CH₃, NH₃ or NH₄ group turns, a measured coupling is an average, and can be far smaller."], "caution": "Some of these results are doubtful; see the notes after them.", "values": {"sites": {"C1": {"Vzz_1e21_V_per_m2": 2.55, "asymmetry": 0.08}, "C2": {"Vzz_1e21_V_per_m2": 3.65, "asymmetry": 0.15}, "C3": {"Vzz_1e21_V_per_m2": 3.76, "asymmetry": 0.2}, "C4": {"Vzz_1e21_V_per_m2": 3.08, "asymmetry": 0.12}, "C5": {"Vzz_1e21_V_per_m2": 3.64, "asymmetry": 0.08}, "C6": {"Vzz_1e21_V_per_m2": 0.82, "asymmetry": 0.45}, "C7": {"Vzz_1e21_V_per_m2": 3.43, "asymmetry": 0.06}, "C8": {"Vzz_1e21_V_per_m2": 3.81, "asymmetry": 0.1}, "C9": {"Vzz_1e21_V_per_m2": 0.96, "asymmetry": 0.44}, "C10": {"Vzz_1e21_V_per_m2": 3.07, "asymmetry": 0.1}, "C11": {"Vzz_1e21_V_per_m2": 2.52, "asymmetry": 0.12}, "C12": {"Vzz_1e21_V_per_m2": 3.93, "asymmetry": 0.2}, "Sb": {"Vzz_1e21_V_per_m2": 1.43, "asymmetry": 1.0, "isotope": "121Sb", "quadrupole_coupling_size_MHz": 18.8, "highest_NQR_line_MHz": 4.97}, "H1": {"Vzz_1e21_V_per_m2": 2.83, "asymmetry": 0.06, "isotope": "2H", "quadrupole_coupling_size_MHz": 0.196, "highest_NQR_line_MHz": 0.15}, "H2": {"Vzz_1e21_V_per_m2": 2.78, "asymmetry": 0.03, "isotope": "2H", "quadrupole_coupling_size_MHz": 0.192, "highest_NQR_line_MHz": 0.145}, "H3": {"Vzz_1e21_V_per_m2": 2.87, "asymmetry": 0.04, "isotope": "2H", "quadrupole_coupling_size_MHz": 0.198, "highest_NQR_line_MHz": 0.151}, "H4": {"Vzz_1e21_V_per_m2": 2.82, "asymmetry": 0.07, "isotope": "2H", "quadrupole_coupling_size_MHz": 0.195, "highest_NQR_line_MHz": 0.149}, "H5": {"Vzz_1e21_V_per_m2": 2.79, "asymmetry": 0.04, "isotope": "2H", "quadrupole_coupling_size_MHz": 0.193, "highest_NQR_line_MHz": 0.146}, "H6": {"Vzz_1e21_V_per_m2": 2.82, "asymmetry": 0.05, "isotope": "2H", "quadrupole_coupling_size_MHz": 0.195, "highest_NQR_line_MHz": 0.148}, "H7": {"Vzz_1e21_V_per_m2": 2.8, "asymmetry": 0.03, "isotope": "2H", "quadrupole_coupling_size_MHz": 0.193, "highest_NQR_line_MHz": 0.146}, "H8": {"Vzz_1e21_V_per_m2": 2.85, "asymmetry": 0.05, "isotope": "2H", "quadrupole_coupling_size_MHz": 0.197, "highest_NQR_line_MHz": 0.15}, "H9": {"Vzz_1e21_V_per_m2": 2.82, "asymmetry": 0.06, "isotope": "2H", "quadrupole_coupling_size_MHz": 0.195, "highest_NQR_line_MHz": 0.149}, "H10": {"Vzz_1e21_V_per_m2": 2.83, "asymmetry": 0.07, "isotope": "2H", "quadrupole_coupling_size_MHz": 0.196, "highest_NQR_line_MHz": 0.15}, "H11": {"Vzz_1e21_V_per_m2": 2.77, "asymmetry": 0.05, "isotope": "2H", "quadrupole_coupling_size_MHz": 0.192, "highest_NQR_line_MHz": 0.146}, "H12": {"Vzz_1e21_V_per_m2": 2.8, "asymmetry": 0.03, "isotope": "2H", "quadrupole_coupling_size_MHz": 0.194, "highest_NQR_line_MHz": 0.147}, "Cl1": {"Vzz_1e21_V_per_m2": 24.3, "asymmetry": 0.01, "Vzz_axis": "towards a neighbouring Sb", "isotope": "35Cl", "quadrupole_coupling_size_MHz": 48.0, "highest_NQR_line_MHz": 24.0}, "Cl2": {"Vzz_1e21_V_per_m2": 24.5, "asymmetry": 0.02, "Vzz_axis": "towards a neighbouring Sb", "isotope": "35Cl", "quadrupole_coupling_size_MHz": 48.3, "highest_NQR_line_MHz": 24.2}, "Cl3": {"Vzz_1e21_V_per_m2": 25.2, "asymmetry": 0.03, "Vzz_axis": "towards a neighbouring Sb", "isotope": "35Cl", "quadrupole_coupling_size_MHz": 49.9, "highest_NQR_line_MHz": 24.9}}}, "structure": {"cell": {"a": 6.679, "b": 9.69, "c": 10.132, "alpha": 86.68, "beta": 73.48, "gamma": 73.71}, "sites": [["C", "2i", 0.0214, 0.4283, 0.5252], ["C", "2i", 0.0313, 0.5922, 0.331], ["C", "2i", 0.1156, 0.3097, 0.4306], ["C", "2i", 0.1196, 0.4755, 0.2407], ["C", "2i", 0.1609, 0.336, 0.2897], ["C", "2i", 0.1648, 0.1585, 0.4787], ["C", "2i", 0.3756, 0.7689, 0.5399], ["C", "2i", 0.3858, 0.6533, 0.6271], ["C", "2i", 0.4087, 0.4098, 0.8151], ["C", "2i", 0.4436, 0.7467, 0.3975], ["C", "2i", 0.4656, 0.5114, 0.5732], ["C", "2i", 0.4784, 0.3911, 0.6616], ["Sb", "1a", 0, 0, 0], ["H", "2i", -0.0031, 0.3001, 0.7091], ["H", "2i", 0.0158, 0.1248, 0.5174], ["H", "2i", 0.1585, 0.4922, 0.1306], ["H", "2i", 0.23, 0.2455, 0.2174], ["H", "2i", 0.2399, 0.1462, 0.5628], ["H", "2i", 0.2732, 0.0859, 0.394], ["H", "2i", 0.2337, 0.4594, 0.8524], ["H", "2i", 0.3145, 0.8771, 0.5838], ["H", "2i", 0.3315, 0.673, 0.7374], ["H", "2i", 0.4371, 0.8377, 0.3298], ["H", "2i", 0.4464, 0.3061, 0.864], ["H", "2i", 0.488, 0.48, 0.8488], ["Cl", "2i", 0.0376, 0.747, 0.9927], ["Cl", "2i", 0.1125, 0.9716, 0.2055], ["Cl", "2i", 0.3678, 0.9612, 0.8647]], "relaxed_in": "r²SCAN+rVV10", "starting_structure": "a measured one from the Crystallography Open Database"}, "ground_state": {"method": "r²SCAN+rVV10", "program": "dft", "energy_above_hull_meV_per_atom": 93, "magnetic_order": "none"}, "notes_on_the_results": {"notes": ["By Löwdin's projections, Cl1's p orbital along the axis of Vzz holds 1.53 electrons, and the two across it 1.95 each on average; Cl2's p orbital along the axis of Vzz holds 1.52 electrons, and the two across it 1.95 each on average; Cl3's p orbital along the axis of Vzz holds 1.51 electrons, and the two across it 1.95 each on average. These counts move charge from anions to cations, so they compare only between sites with like neighbours, and to about 0.03 electron. In our tests such counts followed large changes of a gradient, but not always those of about 10%.", "At C1, C2, C3, C4, C5, C6, C7, C8, C9, C10, C11, C12, Sb, H1, H2, H3, H4, H5, H6, H7, H8, H9, H10, H11 and H12, a coarser mesh of k-points may change the gradient by up to a quarter, or by 0.04 × 10²¹ V/m² where it is small.", "Where the asymmetry is near 1, Vzz's sign and axis say little.", "The remaining notes are on the crystal's structure and ground state.", "The ground state's Fermi level lies about 0.8 eV above a gap of about 0.5 eV, with 3 electrons between them for every 55 atoms, and about 0.3 eV below a gap of about 0.6 eV, with 1 hole between them for every 55 atoms."]}, "run_times": {"this_property": ["r²SCAN+rVV10 single point with electric field gradients, 2 runs (55 atoms): 27 s (96 k-points) and 41 s (196 k-points) on 16 vCPUs (AMD EPYC).", "r²SCAN+rVV10 single point (55 atoms, 168 k-points): 87 s on 16 vCPUs (AMD EPYC).", "Together these used 41 vCPU-minutes."]}}